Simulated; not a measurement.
{"formula": "Ba2CuPuO6", "space_group": "I4/m", "property": "band gap", "method": {"name": "HSE06, without phonons or spin–orbit coupling, but for the values that name the coupling", "program": "dft", "known_error": "In our tests on nine magnetic oxides of copper, HSE06's gap was always wider than the measured one, by 1.4 eV on average."}, "notes": ["Whether the gap is direct is judged in the zone of the magnetic cell, which is twice as large as the crystal's primitive cell and folds its bands.", "Excitations within a partly filled d shell can absorb light far below this gap.", "That is with the moments along c, and is only an estimate, since a magnet's band edges may be other states in the two methods.", "The remaining notes are on the crystal's structure and ground state.", "r²SCAN can choose the wrong magnetic order, or give one to a crystal that really has none."], "caution": "Some of these results are doubtful; see the notes after them.", "values": {"band_gap_eV": 2.83, "gap_type": "direct", "least_direct_gap_eV": 2.83, "band_gap_with_spin_orbit_eV": 2.69, "sizes_of_the_largest_moments_within_atomic_spheres_μB": {"Cu": 0.72, "Pu": 0.14}}, "structure": {"cell": {"a": 5.744, "c": 8.796}, "sites": [["Ba", "4d", 0, 0.5, 0.25], ["Cu", "2a", 0, 0, 0], ["Pu", "2b", 0, 0, 0.5], ["O", "4e", 0, 0, 0.2779], ["O", "8h", 0.2212, 0.2611, 0]], "relaxed_in": "r²SCAN", "starting_structure": "a calculated one, made by putting other elements into a structure from the Materials Project or the Crystallography Open Database and relaxing it with the learned potential PET-OMat"}, "ground_state": {"method": "r²SCAN", "program": "dft", "energy_above_hull_meV_per_atom": 5, "band_gap_eV": 0.98, "band_gap_with_spin_orbit_eV": 0.84, "magnetic_order": "antiferromagnetic", "kind_of_order_is_decided_in_this_method": false}, "notes_on_the_results": {"notes": ["HSE06's state is the lower of two that were found with the d or f orbitals filled differently, by 15 meV per atom.", "The gap with spin–orbit coupling is HSE06's, less the 0.14 eV that the coupling takes from the gap in r²SCAN on this structure.", "The remaining notes are on the crystal's structure and ground state.", "The magnetic order is undecided, since the lowest states are too close to rank with confidence."]}, "run_times": {"this_property": ["HSE06 single point with band energies, 2 runs (20 atoms, 32 k-points, bands at 1 k-point, spin-polarised): 8.6 to 11 min each on 16 vCPUs.", "PBEsol+U single point, 2 runs (20 atoms, 8 k-points, spin-polarised): 14 s to 2.1 min each on 4 vCPUs (AMD EPYC).", "PBEsol+U search for the lowest filling of the orbitals (20 atoms, 8 k-points, spin-polarised, light settings): 86 s on 4 vCPUs (AMD EPYC).", "HSE06 single point with band energies, with its SCF unconverged (20 atoms, 32 k-points, bands at 1 k-point, spin-polarised): 1.8 min on 16 vCPUs (AMD EPYC).", "Together these used 5.9 vCPU-hours."]}}